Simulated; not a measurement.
{"formula": "CaCu3Sn4O12", "space_group": "Im-3", "property": "phonon spectrum", "method": {"name": "harmonic phonons by finite displacements in r²SCAN", "program": "The DFT code for the forces and phonopy 4.13 for the interpolation, with our own scripts for the force constants and sums", "known_error": "In our tests of r²SCAN on magnetic insulators, mostly with a U, the highest optical frequency at Γ, without any longitudinal shift, was typically 1% from the measured one and at worst 35% (17 crystals), and the entropy, which lacks the spins' part, up to 22% too low (4)."}, "notes": ["The force constants are from frozen waves at 3 distinct wavevectors, on a superlattice that is at least 13 Å across.", "The LO–TO splitting is from Born charges and ε∞ found by perturbation theory with PBEsol+U, on the crystal as relaxed in PBEsol+U, with a U of 7 eV on Cu, so the longitudinal modes and the highest frequency are less sure than the rest.", "The optical frequencies at Γ are without the shift of the longitudinal modes.", "The sums over the modes are given whether or not the crystal survives to each temperature, and leave out anharmonicity, thermal expansion and the spins' part.", "An instability between the calculated wavevectors could be missed, as could a weak one to a uniform strain.", "The Debye temperature is that of a Debye spectrum with the same mean frequency, and can lie far from the usual one, which rests on the sound waves.", "The dispersion's lines are in the reciprocal axes of the conventional cell, and run from Γ up to the wave that doubles the primitive cell. A point with * is interpolated, which is least sure for the lowest branches, and can make a real mode imaginary. At ζ = 0 the longitudinal modes have their shift for that direction.", "The values leave out spin–orbit coupling.", "The remaining notes are on the crystal's structure and ground state.", "r²SCAN can choose the wrong magnetic order, or give one to a crystal that really has none."], "caution": "The crystal's structure or ground state is in some doubt; see the notes after the results.", "values": {"has_imaginary_modes": false, "highest_frequency_cm-1": 713, "optical_frequencies_at_gamma_cm-1": [90, 90, 90, 128, 128, 128, 132, 132, 150, 172, 172, 172, 184, 184, 184, 193, 193, 193, 242, 242, 242, 258, 258, 258, 275, 275, 308, 308, 308, 353, 353, 353, 404, 411, 411, 411, 498, 498, 498, 510, 510, 510, 513, 519, 519, 519, 578, 578, 606, 618, 618, 651, 651, 651, 691, 691, 691], "highest_longitudinal_frequency_at_gamma_cm-1": 708, "frequencies_at_zone_boundary_cm-1": {"H": [85, 85, 85, 121, 121, 121, 146, 146, 146, 150, 150, 150, 179, 179, 179, 192, 192, 192, 195, 195, 195, 241, 242, 242, 251, 251, 251, 255, 255, 255, 328, 328, 328, 341, 341, 413, 413, 413, 422, 461, 461, 461, 519, 519, 531, 531, 531, 551, 591, 591, 609, 609, 609, 632, 632, 632, 681, 681, 681, 711], "N": [88, 96, 101, 103, 107, 125, 128, 141, 143, 144, 150, 154, 156, 169, 178, 183, 188, 193, 205, 205, 210, 222, 224, 236, 236, 250, 261, 286, 287, 294, 304, 320, 326, 330, 356, 412, 413, 428, 440, 469, 470, 489, 498, 506, 530, 551, 555, 558, 574, 579, 580, 584, 603, 605, 623, 632, 699, 701, 707, 708]}, "dispersion_cm-1": {"(ζ, 0, 0)": {"ζ = 0": [0, 0, 0, 90, 90, 106, 128, 128, 132, 132, 136, 150, 172, 172, 175, 184, 184, 184, 193, 193, 194, 242, 242, 255, 258, 258, 273, 275, 275, 308, 308, 308, 353, 353, 382, 404, 411, 411, 411, 498, 498, 505, 510, 510, 513, 519, 519, 519, 569, 578, 578, 606, 618, 618, 651, 651, 691, 691, 691, 708], "ζ = 1/2*": [72, 74, 110, 113, 116, 127, 130, 131, 132, 136, 149, 154, 157, 160, 172, 179, 185, 189, 202, 207, 211, 215, 231, 238, 253, 256, 266, 281, 283, 286, 297, 322, 336, 337, 361, 408, 413, 415, 429, 468, 484, 485, 509, 511, 519, 521, 563, 565, 566, 577, 582, 585, 610, 624, 630, 642, 692, 696, 698, 706], "ζ = 1": [85, 85, 85, 121, 121, 121, 146, 146, 146, 150, 150, 150, 179, 179, 179, 192, 192, 192, 195, 195, 195, 241, 242, 242, 251, 251, 251, 255, 255, 255, 328, 328, 328, 341, 341, 413, 413, 413, 422, 461, 461, 461, 519, 519, 531, 531, 531, 551, 591, 591, 609, 609, 609, 632, 632, 632, 681, 681, 681, 711]}, "(ζ, ζ, 0)": {"ζ = 0": [0, 0, 0, 90, 90, 106, 128, 128, 132, 132, 136, 150, 172, 172, 175, 184, 184, 184, 193, 193, 194, 242, 242, 255, 258, 258, 273, 275, 275, 308, 308, 308, 353, 353, 382, 404, 411, 411, 411, 498, 498, 505, 510, 510, 513, 519, 519, 519, 569, 578, 578, 606, 618, 618, 651, 651, 691, 691, 691, 708], "ζ = 1/4*": [54, 60, 96, 99, 104, 119, 126, 129, 135, 142, 147, 153, 156, 164, 166, 176, 177, 193, 195, 202, 212, 235, 238, 246, 249, 255, 265, 284, 287, 297, 303, 308, 342, 344, 369, 409, 411, 419, 423, 482, 483, 495, 501, 511, 517, 534, 540, 546, 573, 577, 580, 597, 602, 617, 637, 643, 695, 697, 701, 708], "ζ = 1/2": [88, 96, 101, 103, 107, 125, 128, 141, 143, 144, 150, 154, 156, 169, 178, 183, 188, 193, 205, 205, 210, 222, 224, 236, 236, 250, 261, 286, 287, 294, 304, 320, 326, 330, 356, 412, 413, 428, 440, 469, 470, 489, 498, 506, 530, 551, 555, 558, 574, 579, 580, 584, 603, 605, 623, 632, 699, 701, 707, 708]}, "(ζ, ζ, ζ)": {"ζ = 0": [0, 0, 0, 90, 90, 106, 128, 128, 132, 132, 136, 150, 172, 172, 175, 184, 184, 184, 193, 193, 194, 242, 242, 255, 258, 258, 273, 275, 275, 308, 308, 308, 353, 353, 382, 404, 411, 411, 411, 498, 498, 505, 510, 510, 513, 519, 519, 519, 569, 578, 578, 606, 618, 618, 651, 651, 691, 691, 691, 708], "ζ = 1/2*": [111, 111, 114, 114, 114, 125, 125, 125, 141, 141, 141, 154, 154, 154, 168, 192, 192, 192, 214, 214, 214, 221, 228, 228, 258, 258, 258, 280, 280, 280, 305, 305, 338, 338, 338, 410, 438, 438, 438, 473, 473, 473, 502, 511, 511, 552, 552, 552, 591, 591, 594, 594, 594, 603, 603, 603, 696, 713, 713, 713], "ζ = 1": [85, 85, 85, 121, 121, 121, 146, 146, 146, 150, 150, 150, 179, 179, 179, 192, 192, 192, 195, 195, 195, 241, 242, 242, 251, 251, 251, 255, 255, 255, 328, 328, 328, 341, 341, 413, 413, 413, 422, 461, 461, 461, 519, 519, 531, 531, 531, 551, 591, 591, 609, 609, 609, 632, 632, 632, 681, 681, 681, 711]}}, "density_of_states": {"bin_width_cm-1": 40, "percent_of_modes": [0, 1, 7, 14, 9, 8, 7, 6, 5, 0, 7, 3, 5, 6, 7, 6, 0, 7]}, "mean_frequency_cm-1": 350, "mean_frequency_by_element_cm-1": {"Ca": 156, "Cu": 213, "Sn": 216, "O": 445}, "debye_temperature_of_the_mean_frequency_K": 671, "widest_gap_cm-1": 30, "branch_groups": [{"branches": 35, "range_cm-1": [0, 382], "kinetic_energy_percent": {"O": 36, "Sn": 32, "Cu": 24}}, {"branches": 4, "range_cm-1": [404, 440], "kinetic_energy_percent": {"O": 92}}, {"branches": 17, "range_cm-1": [461, 651], "kinetic_energy_percent": {"O": 94}}, {"branches": 4, "range_cm-1": [681, 713], "kinetic_energy_percent": {"O": 96}}], "zero_point_energy_meV_per_atom": 65.1, "vibrational_free_energy_meV_per_atom": {"50 K": 65, "100 K": 64, "200 K": 55, "298 K": 38, "600 K": -49, "1000 K": -220}, "vibrational_entropy_J_per_K_mol_atoms": {"50 K": 1.0, "100 K": 4.6, "200 K": 12.7, "298 K": 19.6, "600 K": 34.7, "1000 K": 46.8}, "isochoric_heat_capacity_J_per_K_mol_atoms": {"50 K": 2.7, "100 K": 8.1, "200 K": 15.4, "298 K": 19.2, "600 K": 23.2, "1000 K": 24.3}, "isochoric_specific_heat_at_298_K_J_per_g_K": 0.429, "mean_on_site_force_constant_N_per_m": {"Ca": 70, "Cu": 210, "Sn": 421, "O": 216}, "rms_displacement_along_one_axis_at_298_K_Å": {"Ca": 0.106, "Cu": 0.068, "Sn": 0.054, "O": 0.081}, "rms_displacement_along_one_axis_at_0_K_Å": {"Ca": 0.056, "Cu": 0.039, "Sn": 0.029, "O": 0.056}}, "structure": {"cell": {"a": 7.664}, "sites": [["Ca", "2a", 0, 0, 0], ["Cu", "6b", 0, 0.5, 0.5], ["Sn", "8c", 0.25, 0.25, 0.25], ["O", "24g", 0, 0.1707, 0.3075]], "relaxed_in": "r²SCAN", "starting_structure": "a calculated one from the Materials Project"}, "ground_state": {"method": "r²SCAN", "program": "dft", "energy_above_hull_meV_per_atom": 34, "magnetic_order": "ferromagnetic"}, "notes_on_the_results": {"notes": ["The zone's boundary is listed only where a wave doubles the cell. The softest mode there has 52% of its kinetic energy on Sn and 48% on O. O moves furthest.", "The forces are those of its calculated ferromagnetic order at 0 K.", "The remaining notes are on the crystal's structure and ground state.", "Without a U, the gap in r²SCAN of a compound with moments on an open d shell can be several times too narrow."]}, "run_times": {"this_property": ["r²SCAN single point (20 atoms, 128 k-points, spin-polarised): 26 s on 4 vCPUs (AMD EPYC).", "r²SCAN single point, 28 runs (spin-polarised): from 23 s (20 atoms, 128 k-points) to 88 s (40 atoms, 4×4×4 k-mesh) on 16 vCPUs (AMD EPYC), summing to 30 min.", "PBEsol+U single point, 5 runs (20 atoms, spin-polarised): from 4 s (3×3×3 k-mesh, light settings) to 10 s (4×4×4 k-mesh) on 4 vCPUs (AMD EPYC), summing to 34 s.", "PBEsol+U search for the lowest filling of the orbitals, 2 runs (20 atoms, 3×3×3 k-mesh, spin-polarised, light settings): 4 to 6 s each on 4 vCPUs (AMD EPYC).", "PBEsol+U relaxation (20 atoms, 4×4×4 k-mesh, spin-polarised, 5 steps): 10 s on 4 vCPUs (AMD EPYC).", "PBEsol+U single point with band energies (20 atoms, 6×6×6 k-mesh, bands at 24 k-points, spin-polarised): 11 s on 16 vCPUs (AMD EPYC).", "PBEsol+U single point with band energies (20 atoms, 6×6×6 k-mesh, bands at 2 k-points, spin-polarised): 8 s on 4 vCPUs (AMD EPYC).", "PBEsol+U DFPT permittivity and Born charges with their ground state (20 atoms, 4×4×4 k-mesh, 6×6×6 k-mesh for the field's response in a reduced basis, spin-polarised): 1.7 min on 16 vCPUs (AMD EPYC).", "phonopy, phonon spectrum and thermal properties from given force constants (20 atoms): 3 s on 4 vCPUs (AMD EPYC).", "phonopy, phonon density of states from given force constants (20 atoms): 3 s on 4 vCPUs (AMD EPYC).", "phonopy, phonon dispersion from given force constants (20 atoms): 2 s on 4 vCPUs (AMD EPYC).", "Together these used 8.5 vCPU-hours."]}}